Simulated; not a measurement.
{"formula": "Ca2Ge3O8", "space_group": "C2/m", "property": "point defect", "of": {"defect": "interstitial H"}, "method": {"name": "HSE06 supercell at one k-point, with the atoms held where r²SCAN left them after a search in PBEsol, and corrected for its size", "program": "VASP 6.6.1, with our DFT code for the band gap and the permittivities, and pydefect 0.10.1 for the correction", "known_error": "Hydrogen's levels were 0.09 eV from measured ones on average in eight semiconductors, though in wide gaps it came out deep where a shallow state is also seen."}, "notes": ["Charges from +1 to −1 were calculated, in a supercell of 78 atoms whose images lie 9.8 Å apart. There, at one mean-value k-point, away from Γ, VASP relaxed eleven defect structures with PBEsol, and then, with r²SCAN, the best at each charge that the defect held. A relaxation stops, often at its first step in the second functional, once it is predicted to gain under 4 meV more in the first or 8 meV in the second, and that gain is counted. One that runs out of steps may have up to 50 meV left. The size correction (after Kumagai and Oba) uses a static permittivity of 8.2 to 12.4 by axis.", "Only its likeliest places were calculated, so a lower one may have been missed. Only the nearest neighbours are listed, so longer bonds may be left out.", "The remaining notes are on the crystal's structure and ground state.", "The gap in r²SCAN is typically 20 to 30% too narrow, by our tests."], "caution": "Some of these results are doubtful; see the notes after them.", "values": {"host_band_gap_eV": 5.06, "stable_charges": [1, -1], "transition_levels": [{"charges": "+1/-1", "above_valence_band_eV": 4.35, "below_conduction_band_eV": 0.71}]}, "structure": {"cell": {"a": 11.143, "b": 5.88, "c": 4.92, "beta": 110.17}, "sites": [["Ca", "4i", 0.2771, 0, 0.8354], ["Ge", "2a", 0, 0, 0], ["Ge", "4h", 0, 0.2642, 0.5], ["O", "4i", 0.0972, 0, 0.4031], ["O", "4i", 0.3948, 0, 0.5387], ["O", "8j", 0.0983, 0.2205, 0.8899]], "relaxed_in": "r²SCAN", "starting_structure": "a calculated one from the Open Quantum Materials Database"}, "ground_state": {"method": "r²SCAN", "program": "our DFT code", "energy_above_hull_meV_per_atom": 18, "magnetic_order": "none"}, "notes_on_the_results": {"notes": ["VASP then ran HSE06 on four of the defect's structures and on the perfect cell, with the atoms held. Those are the states that were stable in r²SCAN or might become so, and the hybrid hasn't tested any other charge. The valence-band top is the perfect cell's highest level, moved by r²SCAN's step from its k-point to the true top, and the gap of 5.1 eV is HSE06's by our DFT code.", "As the Fermi level rises through the gap, the defect's charge goes from +1 to −1. (+1/−1) lies 4.35 eV above the valence-band top and 0.71 eV below the conduction-band bottom. It takes more than one electron at once (negative U), and there the charge 0 lies 0.64 eV higher.", "Counting from the valence-band top, the study from r²SCAN's energies, in the same gap, has (+1/−1) at 4.26 eV.", "At a charge of +1, it has 1 O at 0.98 Å. At a charge of −1, it has 1 Ge at 1.56 Å and 1 Ca at 2.26 Å, and one O atom has moved 0.8 Å away from it.", "HSE06 often makes so wide a gap too narrow, by a few tenths of an eV or, in the widest, by over 2 eV, so levels may lie further from one edge or both than is given, and one just inside the true gap may be missed."]}, "run_times": {"this_property": ["Our DFT code, r²SCAN single point (13 atoms, 60 k-points): 5 s on 4 vCPUs (Intel Xeon).", "Our DFT code, HSE06 single point with band energies (13 atoms, 32 k-points, bands at 4 k-points): 42 s on 16 vCPUs (AMD EPYC).", "Our DFT code, r²SCAN single point with band energies (13 atoms, 135 k-points, bands at 4 k-points): 11 s on 4 vCPUs (AMD EPYC).", "Our DFT code, r²SCAN DFPT Γ-point phonons, permittivity and Born charges with their ground state (13 atoms, 60 k-points, further k-points of its own for the field's response): 46 s on 4 vCPUs (Intel Xeon 6975P-C).", "pydefect, finite-size charge corrections, 16 runs: 2 to 3 s each on 4 vCPUs (AMD EPYC), summing to 41 s.", "Its runs, timed or not, include those on the perfect crystal, and the semilocal search for the defect's structures."]}}